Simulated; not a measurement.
{"material": "Hf0.5Zr0.5O2 with Gd on 18.8% of the cation sites and compensating vacancies on 4.69% of the O sites, stress-free", "wanted": "its permittivity, stiffness and piezoelectric constants", "series": ["Hf0.5Zr0.5O2 with 6 X on cation sites and 3 anion vacancies, in a cell of 32 formula units, stress-free: the element X changes", "Hf0.5Zr0.5O2 with 2n Gd on cation sites and n anion vacancies, in a cell of 32 formula units, stress-free: the number n changes", "Fluorite oxides with 6 Gd on cation sites and 3 anion vacancies, in a cell of 32 formula units, stress-free: the host changes"], "method": "Plane-wave PAW DFT in our DFT code, at 0 K, in a neutral periodic cell of 32 formula units, Hf13Zr13Gd6O61, with a smooth cutoff centred at 570 eV (510 in HSE06). Structures were searched with the learned potential PET-MAD, and relaxed on the forces of r²SCAN+rVV10. The cations are in one fixed quasi-random arrangement. Vacancies and guest anions are on the lowest sites that a search of each stress-free phase found. The search for the tetragonal phase leans against forms in which Hf and Zr lose their eighth bond, so such a form can lie lower. The cell's edges are relaxed and its angles held, but for the monoclinic one. The 4f shell of Gd is held in the core. Values in r²SCAN, PBEsol, LDA and HSE06 are each relaxed again in that functional, on its own lattice. Gaps are between the last filled and the first empty level on four k-points that include Γ, after a search for lower electronic states. Optical permittivities and Born charges are by perturbation theory, on k-points that our DFT code refines. The ions' harmonic response, the stiffness and the Berry phases are by finite differences on the k-point (¼, ¼, ¼), and in HSE06 on those four points.", "definitions": "Permittivities are relative and at fixed strain, stiffnesses are at fixed field, and piezoelectric constants are the proper ones. All are those of one domain, with no part from moving walls, hopping defects or a change of phase. Axes 1, 2 and 3 are x, y and z, which lie along or near each cell's a, b and c. In the polar phase a is the long axis, and c points along the polarisation as counted from the fluorite structure. The tetragonal phase has a cell like the fluorite's, and its fourfold axis is that of its largest shift, which is usually a. d33f is along c, with the plane across it clamped. A mean is a third of the trace. The effective polar frequency is that at which one vibration with all the Born charges' strength would give the ions' part of the permittivity. The shifts are means along axis 3, for a field or a strain along it, and linearity is tested only there. Coordinations are Hoppe's effective ones.", "known_errors": ["Mean errors of r²SCAN+rVV10 against measurements at room temperature, with marks that were set beforehand: monoclinic and polar fluorites' static permittivity, 17% on 4 values (mark 25%); bulk yttria-stabilised zirconia's static permittivity, 21% on 4 values (mark 20%) and 44% on 1 change with doping, which misses; doped tetragonal and cubic films' static permittivity, 41% on 6 values (mark 25%), which misses; yttria-stabilised zirconia's optical permittivity, 9% on 1 value (mark 10%).", "For HfO2 and its alloys alone, the sizes were off by these amounts: static permittivity −31 to +145% (8 values).", "For ZrO2 and its alloys alone, the sizes were off by these amounts: static permittivity −11 to +27% (6 values); optical permittivity +9% (1 value).", "Laboratories differ by up to about half on these permittivities. Stiffnesses, piezoelectric constants, strained films and uncompensated vacancies weren't checked against measurements.", "Against denser k-meshes, in one or two doped cells, the semilocal permittivities, stiffnesses and e33 moved by 0.2% at most, and the shears' e by under 2%, but the one k-point splits tetragonal HfO2's two equal principal values by up to 6%.", "In 16 polar cells VASP, along our DFT code's patterns of shifts, differed on average by 2.9% in the ions' part of ε33, 3.7% in e33 and 0.6% in C33.", "In 3 doped hafnias, the standard deviation between two or three quasi-random arrangements was 0 to 2% in the monoclinic phase's mean static permittivity, 1 to 5% in the polar one's, 18 to 39% in the tetragonal one's and 7 to 43% in e33.", "In 5 doped zirconias, the standard deviation between two or three quasi-random arrangements was 0 to 1% in the monoclinic phase's mean static permittivity, 1 to 10% in the polar one's, 2 to 7% in the tetragonal one's and 3 to 32% in e33."], "doubts": ["Some of these results are doubtful; see the notes after them."], "phases": {"polar orthorhombic (Pca2₁)": {"mean_static_permittivity": {"r²SCAN+rVV10": 26.0, "r²SCAN": 25.4, "PBEsol": 26.9, "HSE06": 24.4}, "static_permittivity_11_22_33": {"r²SCAN+rVV10": [21.3, 24.5, 32.2], "r²SCAN": [21.6, 24.9, 29.7], "PBEsol": [22.6, 26.1, 32.2], "HSE06": [21.0, 23.9, 28.3]}, "mean_optical_permittivity": {"r²SCAN+rVV10": 4.7, "r²SCAN": 4.67, "PBEsol": 5.1, "HSE06": 4.37}, "e33_C_per_m2": {"r²SCAN+rVV10": -0.41, "r²SCAN": -0.45, "PBEsol": -0.38, "HSE06": -0.39}, "e31_C_per_m2": {"r²SCAN+rVV10": 0.65, "r²SCAN": -0.01, "PBEsol": 0.52, "HSE06": -0.15}, "e32_C_per_m2": {"r²SCAN+rVV10": -0.38, "r²SCAN": -0.49, "PBEsol": -0.35, "HSE06": -0.44}, "e15_C_per_m2": {"r²SCAN+rVV10": 0.12, "r²SCAN": 0.04, "PBEsol": 0.1, "HSE06": -0.01}, "e24_C_per_m2": {"r²SCAN+rVV10": 0.6, "r²SCAN": 0.58, "PBEsol": 0.6, "HSE06": 0.54}, "d33_pm_per_V": {"r²SCAN+rVV10": -1.4, "r²SCAN": -1.0, "PBEsol": -1.3, "HSE06": -0.7}, "d31_pm_per_V": {"r²SCAN+rVV10": 4.2, "r²SCAN": 1.3, "PBEsol": 3.6, "HSE06": 0.5}, "d32_pm_per_V": {"r²SCAN+rVV10": -2.1, "r²SCAN": -1.5, "PBEsol": -1.8, "HSE06": -1.1}, "d15_pm_per_V": {"r²SCAN+rVV10": 1.9, "r²SCAN": 0.7, "PBEsol": 1.7, "HSE06": -0.2}, "d24_pm_per_V": {"r²SCAN+rVV10": 11.5, "r²SCAN": 10.3, "PBEsol": 11.6, "HSE06": 9.2}, "d33f_pm_per_V": {"r²SCAN+rVV10": -0.96, "r²SCAN": -1.16, "PBEsol": -0.91, "HSE06": -0.95}, "C11_C22_C33_GPa": {"r²SCAN+rVV10": [316, 374, 360], "r²SCAN": [314, 366, 360], "PBEsol": [307, 360, 349], "HSE06": [311, 370, 366]}, "C23_C13_C12_GPa": {"r²SCAN+rVV10": [133, 107, 136], "r²SCAN": [130, 105, 130], "PBEsol": [131, 106, 132], "HSE06": [129, 100, 125]}, "C44_C55_C66_GPa": {"r²SCAN+rVV10": [58, 66, 79], "r²SCAN": [60, 64, 78], "PBEsol": [55, 63, 76], "HSE06": [63, 63, 78]}, "Hill_bulk_and_shear_moduli_GPa": {"r²SCAN+rVV10": [198, 81], "r²SCAN": [195, 81], "PBEsol": [192, 78], "HSE06": [193, 83]}, "gap_eV": {"r²SCAN+rVV10": 4.22, "r²SCAN": 4.26, "PBEsol": 3.75, "HSE06": 5.37}, "lattice_constants_A": {"r²SCAN+rVV10": [5.253, 5.141, 5.151], "r²SCAN": [5.272, 5.152, 5.165], "PBEsol": [5.243, 5.132, 5.142], "HSE06": [5.266, 5.146, 5.16]}, "no_value": {"LDA": "It distorted past our own limits for counting it as that phase, or changed its variant. It ended 0.33 Å rms from the pure polar phase, with 5 atoms over 0.7 Å from its sites, and 35% of the way to the antipolar phase."}, "what_explains_them_in_r²SCAN+rVV10": {"volume_per_cation_site_A3": 34.78, "density_g_per_cm3": 8.096, "by_element": {"Gd": {"coordination": 6.7, "bond_A": 2.315, "bader_charge_e": 2.2, "mean_born_charge_e": 4.01, "shift_against_O_pm_per_MV_per_cm": 1.68, "shift_against_O_pm_per_percent_of_strain": -0.91}, "Hf": {"coordination": 6.5, "bond_A": 2.124, "bader_charge_e": 2.72, "mean_born_charge_e": 5.15, "shift_against_O_pm_per_MV_per_cm": 1.2, "shift_against_O_pm_per_percent_of_strain": -0.42}, "Zr": {"coordination": 6.3, "bond_A": 2.136, "bader_charge_e": 2.67, "mean_born_charge_e": 5.24, "shift_against_O_pm_per_MV_per_cm": 1.33, "shift_against_O_pm_per_percent_of_strain": -0.29}, "O": {"coordination": 3.3, "bond_A": 2.151, "bader_charge_e": -1.37, "mean_born_charge_e": -2.61}}, "largest_shear_stress_that_the_held_shape_leaves_GPa": 0.9, "anions'_mean_polar_shift_A": 0.186, "vacancies'_and_guest_anions'_sites": [{"what": "anion vacancy", "bonded_sites": ["Gd", "Zr", "Zr"], "nearest_dopant_A": 2.1, "nearest_vacancy_A": 2.7}, {"what": "anion vacancy", "bonded_sites": ["Gd", "Hf", "Hf"], "nearest_dopant_A": 2.2, "nearest_vacancy_A": 2.8}, {"what": "anion vacancy", "bonded_sites": ["Gd", "Gd", "Zr"], "nearest_dopant_A": 2.1, "nearest_vacancy_A": 2.7}], "effective_polar_frequency_per_cm": 267, "ions'_part_of_the_permittivity_33": {"linear": 27.5, "between fields of ±1 MV/cm": 28.6}, "with_the_ions_clamped": {"e33_C_per_m2": 0.41, "C33_GPa": 416}, "ions'_part_of_e33_C_per_m2": {"linear": -0.81, "between strains of ±0.5%": -0.81}}}, "tetragonal (P4₂/nmc)": {"mean_static_permittivity": {"r²SCAN+rVV10": 30.1, "r²SCAN": 31.7, "PBEsol": 31.1, "LDA": 29.1, "HSE06": 29.3}, "static_permittivity's_principal_values": {"r²SCAN+rVV10": [26.6, 29.4, 34.3], "r²SCAN": [27.8, 30.4, 36.8], "PBEsol": [28.2, 29.7, 35.4], "LDA": [26.5, 28.1, 32.9], "HSE06": [26.3, 28.6, 33.1]}, "mean_optical_permittivity": {"r²SCAN+rVV10": 4.76, "r²SCAN": 4.74, "PBEsol": 5.17, "LDA": 5.19, "HSE06": 4.43}, "Hill_bulk_and_shear_moduli_GPa": {"r²SCAN+rVV10": [207, 86]}, "gap_eV": {"r²SCAN+rVV10": 4.4, "r²SCAN": 4.4, "PBEsol": 3.9, "LDA": 3.89, "HSE06": 5.6}, "lattice_constants_A": {"r²SCAN+rVV10": [5.151, 5.141, 5.153], "r²SCAN": [5.165, 5.155, 5.166], "PBEsol": [5.141, 5.132, 5.141], "LDA": [5.095, 5.087, 5.096], "HSE06": [5.158, 5.148, 5.158]}, "share_of_Hf_and_Zr_with_eight_bonds_of_those_that_vacancies_allow": {"r²SCAN+rVV10": 0.55, "r²SCAN": 0.49, "PBEsol": 0.49, "LDA": 0.62, "HSE06": 0.43}, "note": "In r²SCAN+rVV10 it's nearer to the cubic phase than to the tetragonal one.", "what_explains_them_in_r²SCAN+rVV10": {"volume_per_cation_site_A3": 34.12, "density_g_per_cm3": 8.253, "by_element": {"Gd": {"coordination": 7.4, "bond_A": 2.354, "bader_charge_e": 2.22, "mean_born_charge_e": 4.03, "shift_against_O_pm_per_MV_per_cm": 0.79}, "Hf": {"coordination": 6.7, "bond_A": 2.136, "bader_charge_e": 2.73, "mean_born_charge_e": 5.25, "shift_against_O_pm_per_MV_per_cm": 0.96}, "Zr": {"coordination": 6.7, "bond_A": 2.157, "bader_charge_e": 2.69, "mean_born_charge_e": 5.34, "shift_against_O_pm_per_MV_per_cm": 0.86}, "O": {"coordination": 3.5, "bond_A": 2.171, "bader_charge_e": -1.37, "mean_born_charge_e": -2.65}}, "largest_shear_stress_that_the_held_shape_leaves_GPa": 0.6, "anions'_mean_tetragonal_shift_along_a_b_c_A": [0.08, 0.01, 0.07], "vacancies'_and_guest_anions'_sites": [{"what": "anion vacancy", "bonded_sites": ["Hf", "Hf", "Zr", "Zr"], "nearest_dopant_A": 4.3, "nearest_vacancy_A": 5.8}, {"what": "anion vacancy", "bonded_sites": ["Gd", "Hf", "Hf", "Zr"], "nearest_dopant_A": 2.2, "nearest_vacancy_A": 5.8}, {"what": "anion vacancy", "bonded_sites": ["Gd", "Hf", "Zr", "Zr"], "nearest_dopant_A": 2.2, "nearest_vacancy_A": 5.8}], "effective_polar_frequency_per_cm": 249, "ions'_part_of_the_permittivity_33": {"linear": 22.6, "between fields of ±1 MV/cm": 22.7}}}, "monoclinic (P2₁/c)": {"mean_static_permittivity": {"r²SCAN+rVV10": 18.0, "r²SCAN": 18.4, "PBEsol": 18.8, "LDA": 17.8, "HSE06": 17.8}, "static_permittivity's_principal_values": {"r²SCAN+rVV10": [15.8, 18.6, 19.5], "r²SCAN": [16.2, 19.0, 20.0], "PBEsol": [16.6, 19.4, 20.5], "LDA": [15.7, 18.4, 19.4], "HSE06": [15.8, 18.3, 19.3]}, "mean_optical_permittivity": {"r²SCAN+rVV10": 4.55, "r²SCAN": 4.52, "PBEsol": 4.92, "LDA": 4.94, "HSE06": 4.23}, "Hill_bulk_and_shear_moduli_GPa": {"r²SCAN+rVV10": [180, 83]}, "gap_eV": {"r²SCAN+rVV10": 4.15, "r²SCAN": 4.19, "PBEsol": 3.7, "LDA": 3.65, "HSE06": 5.33}, "lattice_constants_A": {"r²SCAN+rVV10": [5.338, 5.2, 5.228], "r²SCAN": [5.361, 5.217, 5.239], "PBEsol": [5.333, 5.196, 5.223], "LDA": [5.281, 5.152, 5.182], "HSE06": [5.359, 5.22, 5.23]}, "what_explains_them_in_r²SCAN+rVV10": {"angles_deg": [90.0, 90.0, 98.4], "volume_per_cation_site_A3": 35.89, "density_g_per_cm3": 7.845, "by_element": {"Gd": {"coordination": 6.6, "bond_A": 2.311, "bader_charge_e": 2.2, "mean_born_charge_e": 3.95, "shift_against_O_pm_per_MV_per_cm": 0.59}, "Hf": {"coordination": 6.6, "bond_A": 2.127, "bader_charge_e": 2.72, "mean_born_charge_e": 5.13, "shift_against_O_pm_per_MV_per_cm": 0.56}, "Zr": {"coordination": 6.2, "bond_A": 2.123, "bader_charge_e": 2.66, "mean_born_charge_e": 5.12, "shift_against_O_pm_per_MV_per_cm": 0.56}, "O": {"coordination": 3.3, "bond_A": 2.148, "bader_charge_e": -1.36, "mean_born_charge_e": -2.57}}, "largest_shear_stress_that_the_held_shape_leaves_GPa": 0.8, "vacancies'_and_guest_anions'_sites": [{"what": "anion vacancy", "bonded_sites": ["Gd", "Gd", "Hf"], "nearest_dopant_A": 2.0, "nearest_vacancy_A": 5.6}, {"what": "anion vacancy", "bonded_sites": ["Zr", "Zr", "Zr"], "nearest_dopant_A": 3.8, "nearest_vacancy_A": 5.2}, {"what": "anion vacancy", "bonded_sites": ["Hf", "Zr", "Zr"], "nearest_dopant_A": 3.6, "nearest_vacancy_A": 5.2}], "effective_polar_frequency_per_cm": 331, "ions'_part_of_the_permittivity_33": {"linear": 13.9, "between fields of ±1 MV/cm": 13.9}}}}, "changes": {"from": "Hf0.5Zr0.5O2, stress-free", "the polar phase's mean static permittivity": {"r²SCAN+rVV10": 3.1, "r²SCAN": 1.8, "PBEsol": 2.7, "HSE06": 1.7, "methods_agree_on_the_sign": "yes"}, "the polar phase's e33, in C/m²": {"r²SCAN+rVV10": 1.11, "r²SCAN": 0.92, "PBEsol": 1.06, "HSE06": 0.96, "methods_agree_on_the_sign": "yes"}, "the polar phase's d33 with its plane clamped, in pm/V": {"r²SCAN+rVV10": 2.92, "r²SCAN": 2.32, "PBEsol": 2.91, "HSE06": 2.37, "methods_agree_on_the_sign": "yes"}, "the tetragonal phase's mean static permittivity": {"r²SCAN+rVV10": -30.1, "r²SCAN": -45.6, "PBEsol": -32.3, "LDA": -17.1, "HSE06": -33.6, "methods_agree_on_the_sign": "yes"}, "the monoclinic phase's mean static permittivity": {"r²SCAN+rVV10": -0.5, "r²SCAN": -0.4, "PBEsol": -0.6, "LDA": -0.7, "HSE06": -0.3, "methods_agree_on_the_sign": "yes"}}, "r²SCAN+rVV10_structure_of_the_polar_phase": {"cell_A": [[10.506, 0.0, 0.0], [0.0, 10.283, 0.0], [0.0, 0.0, 10.302]], "fractional_positions": {"Gd": "0.9894 0.9951 0.9998; 0.7680 0.4910 0.7474; 0.5022 0.7572 0.7380; 0.4923 0.4965 0.5026; 0.5072 0.2519 0.2467; 0.2681 0.4896 0.7592", "Hf": "0.9838 0.9932 0.4985; 0.0142 0.7542 0.2665; 0.9874 0.4709 0.4948; 0.0174 0.2518 0.7493; 0.7329 0.7715 0.4923; 0.7306 0.2505 0.5063; 0.5153 0.7577 0.2428; 0.4870 0.4870 0.0059; 0.5142 0.2573 0.7551; 0.2650 0.9914 0.2484; 0.2283 0.7582 0.0023; 0.2483 0.7683 0.4938; 0.2386 0.2582 0.0040", "Zr": "0.0027 0.7635 0.7549; 0.0028 0.4903 0.9954; 0.0156 0.2542 0.2445; 0.7617 0.9960 0.7424; 0.7650 0.9967 0.2516; 0.7409 0.7702 0.0038; 0.7557 0.4803 0.2683; 0.7364 0.2631 0.9974; 0.4847 0.9902 0.9956; 0.4854 0.9992 0.4976; 0.2622 0.9916 0.7490; 0.2584 0.4956 0.2489; 0.2381 0.2577 0.4991", "O": "0.8611 0.8560 0.8626; 0.8806 0.8544 0.6157; 0.8671 0.8606 0.3719; 0.8778 0.8358 0.1286; 0.9074 0.6004 0.3553; 0.8438 0.6090 0.9332; 0.8823 0.3472 0.8780; 0.8823 0.3486 0.6181; 0.8668 0.3496 0.3784; 0.8864 0.3913 0.1309; 0.9284 0.0891 0.8050; 0.8190 0.0861 0.5667; 0.9372 0.0891 0.3255; 0.8191 0.1079 0.0915; 0.6237 0.8781 0.8782; 0.6341 0.8963 0.6136; 0.6133 0.8812 0.3740; 0.6322 0.8990 0.1276; 0.6529 0.6373 0.6147; 0.6647 0.6466 0.3408; 0.5954 0.6497 0.0774; 0.6175 0.3886 0.8823; 0.6333 0.3723 0.6315; 0.6290 0.3839 0.3793; 0.6403 0.3958 0.1253; 0.6835 0.1562 0.8225; 0.5679 0.1513 0.5808; 0.6797 0.1404 0.3413; 0.5704 0.1550 0.0542; 0.3534 0.8523 0.8756; 0.3794 0.8735 0.6136; 0.3646 0.8481 0.3643; 0.3867 0.8541 0.1196; 0.4532 0.5800 0.8380; 0.3341 0.6255 0.5940; 0.4172 0.6017 0.3079; 0.3191 0.5969 0.0655; 0.3773 0.3398 0.8839; 0.3815 0.3452 0.6278; 0.3540 0.3677 0.3761; 0.3744 0.3667 0.1232; 0.4328 0.0789 0.8160; 0.3132 0.0920 0.5709; 0.4248 0.0755 0.3267; 0.3202 0.0906 0.0771; 0.1204 0.8845 0.8694; 0.1266 0.8598 0.6245; 0.1187 0.8942 0.3777; 0.1368 0.8765 0.1340; 0.1240 0.6365 0.8635; 0.9515 0.6019 0.6441; 0.1555 0.6405 0.3728; 0.0670 0.6381 0.1170; 0.1176 0.3773 0.8782; 0.1293 0.3884 0.6153; 0.1104 0.3866 0.3664; 0.1382 0.3926 0.1216; 0.1796 0.1505 0.8294; 0.0717 0.1467 0.5781; 0.1831 0.1559 0.3202; 0.0744 0.1686 0.0785"}}, "notes_on_the_results": {"doubts": ["In every method the polar cell lies 31 to 33% of the way from the pure phase to the antipolar phase, so its piezoelectric constants can be far from an undistorted one's.", "Of two searches for the stress-free polar phase, before any neutral vacancy was added, the less distorted cell was kept, which lay 33% of the way to another phase or variant. The other, at 38%, was 24 meV per formula unit lower in r²SCAN+rVV10.", "In every method the tetragonal cell has distorted with the cell's own period, and only 43 to 62% of the Hf and Zr that could have eight bonds keep them. That can halve its permittivity."]}, "run_times": ["one phase's search with PET-MAD, and its r²SCAN+rVV10 relaxations in our DFT code, 4 runs (93 atoms): 2,224 to 6,013 s each on 8 vCPUs (AMD EPYC, Intel Xeon).", "one phase's search with PET-MAD, and its r²SCAN+rVV10 relaxations in our DFT code, 2 runs (93 atoms): 1,790 to 2,075 s each on 4 vCPUs (AMD EPYC).", "r²SCAN+rVV10 relaxations and responses to fields and strains, for 3 phases, in our DFT code (93 atoms): 2,501 s on 16 vCPUs (AMD EPYC).", "the phases relaxed again in r²SCAN, in our DFT code, with steps from PET-MAD (93 atoms): 205 s on 8 vCPUs (AMD EPYC).", "r²SCAN relaxations and responses to fields and strains, for 3 phases, in our DFT code (93 atoms): 4,887 s on 16 vCPUs (Intel Xeon).", "the phases relaxed again in PBEsol, in our DFT code, with steps from PET-MAD (93 atoms): 163 s on 8 vCPUs (AMD EPYC).", "PBEsol relaxations and responses to fields and strains, for 3 phases, in our DFT code (93 atoms): 1,741 s on 16 vCPUs (AMD EPYC).", "the phases relaxed again in LDA, in our DFT code, with steps from PET-MAD (93 atoms): 146 s on 8 vCPUs (AMD EPYC).", "LDA relaxations and responses to fields and strains, for 2 phases, in our DFT code (93 atoms): 542 s on 16 vCPUs (AMD EPYC).", "HSE06 relaxations and responses to fields and strains, for 3 phases, in our DFT code (93 atoms): 475 s on one H200."]}